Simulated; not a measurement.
{"film": "amorphous In–Ga oxide (In:Ga = 1:5)", "defect": "an oxygen vacancy", "method": "Plane-wave PAW DFT in VASP 6.6.1, with the potentials In_d, Ga_d_GW, Zn, O and H, at 450 eV, in a periodic amorphous cell of about 72 metal atoms, made self-consistent at the one k-point (¼, ¼, ¼). Each run begins with a rough one in PBEsol, which in a charged cell gives a BRMIX warning, as it starts from neutral atoms. Every run is a single point at a structure that r²SCAN relaxed in our DFT code, in a cell that a learned potential had quenched. A defect's structure is a minimum from a search about one site. It needn't be the lowest there, nor its charge the stable one. The cell has one defect for about 100 O, and a uniform background cancels any charge. Its O are matched to the perfect film's by the least movement, which also names any vacant site, and a distance from the defect is from the nearest of that site and its H. r²SCAN and LAK are meta-GGAs, and HSE06 is a screened hybrid. A quadrupole coupling, as NMR sees it, is C_Q = eQV_zz/h, where V_zz is the largest principal value in size of the electric field gradient at the nucleus, with the atoms at rest and no spin. η is that tensor's asymmetry, from 0 to 1, and near 1 the sign of C_Q means little. Q is 2.85783 for ²H, −25.58 for ¹⁷O, 772 for ¹¹⁵In, 107 for ⁷¹Ga and 122 for ⁶⁷Zn, in mb (Pyykkö, Mol. Phys. 116, 1328, 2018), the last good to 8%. The cores are frozen, so their polarisation is left out. The atoms described are any H, any hydroxyl's O, the nearest metal to any H on metal and, where electrons are trapped, the nearby metal or pair of metals whose spheres gain most s electrons in r²SCAN. Beside an H, those must also match the metals that hold the electrons in our DFT code. If that leaves no O or no metal, the most changed one is added, which is that within 4 Å whose 1s level the defect moves most, up or down. In, Ga and Zn count as bonded to O within 2.65, 2.35 and 2.5 Å, and to H within 2.45, 2.2 and 2.25, and H to O within 1.3.", "film's_making": "The film is modelled by 8 cubic, periodic and stoichiometric cells of 180 atoms, with no surface and no hydrogen of their own. A learned potential cooled each from a melt, at 10 K/ps from 1,900 to 700 K, at no pressure. r²SCAN relaxed the cells to zero pressure, though a cube keeps a shear stress of about 1 GPa, and aged them: it put a vacancy (neutral, and +2) or a proton at each O, or a hydride beside each metal atom, relaxed, undid that and relaxed again, and kept any form that was over 0.04 eV lower with no O–O or metal–metal bond. A wider search can still find lower ones. A sputtered or ALD film isn't made so, and its structure may differ.", "known_errors": "Against PySCF's r²SCAN with all electrons in 11 small molecules, the gradients at In, Ga and Zn were on average 10 to 12% too small with the usual potentials, and 2 to 4% with semicore ones, which free the next s and p shells. With either they were about 4% too small at O, and 3% too large at H. In four cells of amorphous InGaZnO₄, semicore potentials raised In's by 10%, Ga's by 9% and Zn's by 4%. No value here is corrected for that. In five defects' cells with the usual potentials, a cutoff of 600 eV or four k-points moved an element's in r²SCAN by under 1% on average. No larger cell was tried, and no second code has repeated a film.", "lab_check": "Against seven measured couplings of Zn, Ga and O in crystalline oxides and hydroxides, r²SCAN's median miss was 20%, which misses our bar of 15%, LAK's 20% and HSE06's 18%. r²SCAN's were 20 to 26% too small at three Ga, 43% at the one Zn, and up to 17% too large at three O. With semicore potentials, which we tried afterwards, its median miss was 18%. We found none at In or H, or in a film.", "series": "Quadrupole couplings: oxygen vacancies in amorphous In–Ga oxide (In:Ga = 1:5)", "cell": {"name": "cell 7, site 80", "atoms_with_no_defect": "In12 Ga60 O108", "side_Å": 12.94, "film's_density_g/cm³": 5.5}, "charge": "+2", "metals_about_the_vacant_site_in_the_perfect_film": "InGa2", "atoms_within_4_Å_of_the_defect_or_described_below,_by_their_numbers_in_this_cell,_xyz_in_Å": "the vacant site: 0.00 0.00 0.00; Ga 34: 1.26 0.37 1.76; O 144: 1.87 -1.15 1.04; O 127: 1.24 1.94 0.80; O 80: -0.38 0.22 -2.39; Ga 17: 1.10 -0.81 -2.02; O 112: -0.29 0.14 2.72; Ga 45: -0.06 2.78 -0.40; Ga 48: 0.67 -2.63 0.80; O 171: 1.13 -2.38 -1.11; In 3: -2.10 0.62 1.84; O 135: -1.56 2.33 0.87; O 133: 2.67 -0.04 -1.27; O 72: -1.18 -2.83 0.35; O 78: 1.35 2.50 -1.67; Ga 63: 2.75 1.75 -0.69; O 167: 0.06 -2.48 2.62; O 136: -1.10 2.90 -1.98; Ga 69: -2.17 0.11 -3.00; Ga 30: 3.45 -1.37 -0.05; O 109: -3.14 -1.09 1.90; O 150: -3.19 1.21 -1.91; Ga 23: -0.28 2.00 -3.43", "about_this_form": ["A wider search in r²SCAN has since found a lower form at this site and charge."], "nuclei": [{"nucleus": "¹⁷O of atom 112", "is": "the most changed O within 4 Å", "neighbours_(and_how_many_O_each_metal_has)": "Ga at 1.83 Å (4 O), Ga at 1.95 Å (5 O), In at 2.07 Å (4 O)", "from_the_defect_Å": 2.74, "in_the_perfect_film": "Ga at 1.88 Å (5 O), Ga at 1.91 Å (5 O), In at 2.14 Å (4 O)", "moved_from_there_Å": 0.13, "in_the_perfect_film_in_r²SCAN": {"C_Q_MHz": 4.57, "η": 0.52}, "C_Q_MHz": {"r²SCAN": 5.94, "LAK": 5.61, "HSE06": 6.17}, "η": {"r²SCAN": 0.45, "LAK": 0.43, "HSE06": 0.47}}, {"nucleus": "⁷¹Ga of atom 34", "is": "the most changed metal within 4 Å", "neighbours": "O at 1.79, 1.83, 1.84 and 1.86 Å; nearest metal Ga at 2.71 Å", "from_the_defect_Å": 2.2, "in_the_perfect_film": "O at 1.84, 1.88, 1.90, 1.99 and 1.99 Å; nearest metal Ga at 2.80 Å", "moved_from_there_Å": 0.22, "in_the_perfect_film_in_r²SCAN": {"C_Q_MHz": -10.5, "η": 0.24}, "C_Q_MHz": {"r²SCAN": -12.2, "LAK": -12.4, "HSE06": -12.8}, "η": {"r²SCAN": 0.81, "LAK": 0.81, "HSE06": 0.84}}], "other_atoms_within_4_Å": {"columns": "the atom (and its neighbours), its distance from the defect in Å, C_Q in MHz in the perfect film in r²SCAN, the same here in r²SCAN, LAK and HSE06, and η here in r²SCAN", "rows": ["O 144 (Ga3) 2.43 5.14 6.01 5.66 6.18 0.32", "O 127 (Ga4) 2.43 2.28 3.51 3.39 3.57 0.49", "O 80 (Ga3) 2.43 6.57 -5.68 -5.31 -5.89 0.90", "Ga 17 (4 O, was 5 O) 2.44 -15.4 -15.7 -15.8 -16.6 0.72", "Ga 45 (5 O) 2.81 13.8 9.5 9.6 9.9 0.77", "Ga 48 (5 O) 2.83 18.7 12.2 12.0 12.5 0.51", "O 171 (InGa2) 2.86 4.58 4.73 4.47 4.88 0.90", "In 3 (4 O) 2.86 -331 -371 -364 -395 0.89", "O 135 (InGa2) 2.94 6.35 7.07 6.65 7.28 0.26", "O 133 (Ga3) 2.96 3.28 4.25 3.97 4.39 0.25", "O 72 (InGa2) 3.09 -3.99 -4.10 -3.89 -4.22 0.82", "O 78 (Ga3) 3.30 4.03 4.23 3.94 4.40 0.41", "Ga 63 (5 O) 3.33 -21.6 -22.2 -22.4 -23.1 0.84", "O 167 (InGa3) 3.60 -1.88 -1.78 -1.65 -1.84 0.22", "O 136 (Ga3) 3.68 4.85 5.12 4.83 5.28 0.29", "Ga 69 (4 O) 3.71 16.8 14.9 14.9 15.7 0.61", "Ga 30 (5 O) 3.71 19.6 18.1 18.1 18.4 0.32", "O 109 (In2Ga) 3.83 5.88 5.17 4.76 5.43 0.34", "O 150 (Ga3) 3.91 4.46 4.84 4.44 5.02 0.91", "Ga 23 (5 O) 3.98 20.5 -19.1 -19.5 -19.6 0.47"]}, "run_times": ["r²SCAN ground state, with core levels and field gradients, in VASP, 2 runs (179 to 180 atoms): 568 to 1,218 s each on 16 vCPUs (AMD EPYC, Intel Xeon).", "LAK ground state, with core levels and field gradients, in VASP (179 atoms): 1,089 s on 16 vCPUs (AMD EPYC).", "HSE06 ground state, with core levels and field gradients, in VASP (179 atoms): 3,723 s on 16 vCPUs (AMD EPYC)."]}